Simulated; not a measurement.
{"formula": "Ti2TaRu", "space_group": "P4/mmm", "property": "Mössbauer parameters", "of": {"nucleus": "99Ru"}, "method": {"name": "r²SCAN", "program": "dft", "known_error": "In our tests its isomer shifts missed 11 measured ones by 0.06 mm/s on average, of a range of 1.9."}, "notes": ["The parameters are for atoms at rest. Velocities are for the γ ray of 89.4 keV. The coupling is eQVzz, for the excited level's tabulated quadrupole moment Q of +231 mb (Stone, IAEA, INDC(NDS)-0833, 2021).", "The isomer shift is against Ru metal, from the density at the nucleus by a straight line that is fitted to the measured shifts of 11 sites. Four of those are complex ions, which we calculated in salts of our own choice. We haven't compared this nucleus's calculated couplings with measured ones.", "Spin–orbit coupling is left out, which can move the gradients at and beside Ta. In our tests it moved some heavy elements' by next to nothing, and Bi's in Bi₂Se₃ by over half."], "values": {"sites": {"Ru": {"isomer_shift_mm_per_s": 0.05, "quadrupole_coupling_mm_per_s": -0.02, "Vzz_1e21_V_per_m2": -0.26, "asymmetry": 0, "Vzz_axis": "along c"}}}, "structure": {"cell": {"a": 3.068, "c": 6.77}, "sites": [["Ti", "2g", 0, 0, 0.2762], ["Ta", "1c", 0.5, 0.5, 0], ["Ru", "1d", 0.5, 0.5, 0.5]], "relaxed_in": "r²SCAN", "starting_structure": "a calculated one from the Alexandria database"}, "ground_state": {"method": "r²SCAN", "program": "dft", "energy_above_hull_meV_per_atom": 41, "magnetic_order": "none"}, "notes_on_the_results": {"notes": ["By Löwdin's projections, Ru's d orbitals hold 7.44 electrons, and dxy + dx²−y² − (dxz + dyz)/2 − dz² is −0.01, with z along the axis of Vzz. These counts move charge from anions to cations, so they compare only between sites with like neighbours, and to about 0.03 electron. A positive imbalance makes Vzz more positive, but uneven p orbitals, which aren't counted, often outweigh it."]}, "run_times": {"this_property": ["r²SCAN single point with electric field gradients (4 atoms, 15,552 k-points): 15 s on 16 vCPUs (AMD EPYC).", "r²SCAN single point with electric field gradients (4 atoms, 6,144 k-points): 26 s on 4 vCPUs (AMD EPYC).", "r²SCAN single point (4 atoms, 3,150 k-points): 19 s on 4 vCPUs (AMD EPYC).", "Together these used 7.0 vCPU-minutes."]}}